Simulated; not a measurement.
{"formula": "YRuF6", "space_group": "C2/m", "property": "magnetic ground state among collinear orders", "method": {"name": "r²SCAN", "program": "dft", "known_error": "On insulators without a U in our tests, it told rightly whether a magnet has a net moment or is an antiferromagnet in 124 of 135, missed measured ordered moments by 0.4 μB on average, and gave an order to 9 of 22 that really have none. Its competing phases and elements may have used one too. Put on one zero, their energies agreed within 0.13 meV per atom in nine of ten, but about one magnetic run in fifty ended in another state."}, "notes": ["The moments are spins alone, and a site's is that within a sphere whose radius is about 0.4 of its atom's shortest bond. That holds only a third to three quarters of a 4d or 5d ion's spin."], "caution": "Some of these results are doubtful; see the notes after them.", "structure": {"cell": {"a": 9.781, "b": 5.869, "c": 5.658, "beta": 124.69}, "sites": [["Y", "2a", 0, 0, 0], ["Ru", "2d", 0, 0.5, 0.5], ["F", "4i", 0.2587, 0, 0.1564], ["F", "8j", 0.0505, 0.2619, 0.314]], "relaxed_in": "r²SCAN", "starting_structure": "a calculated one from the Alexandria database"}, "values": {"magnetic_order": "antiferromagnetic", "kind_of_order_is_decided_in_this_method": false, "net_moment_μB_per_formula_unit": 0.0, "site_moments_μB": {"Ru": [0.64, -0.64]}, "list_of_orders_from_another_structure_or_filling": [{"order": "the ground state's order (spins opposed in 7/12 of the Ru–Ru pairs at 5.87 Å)", "energy_meV_per_magnetic_atom": -213}, {"order": "spins opposed in half of the Ru–Ru pairs at 5.87 Å", "energy_meV_per_magnetic_atom": -213}, {"order": "spins opposed in 2/3 of the Ru–Ru pairs at 5.87 Å", "energy_meV_per_magnetic_atom": -180}, {"order": "parallel spins", "energy_meV_per_magnetic_atom": 0}]}, "ground_state": {"method": "r²SCAN", "program": "dft", "energy_above_hull_meV_per_atom": 84}, "notes_on_the_results": {"notes": ["By their coarse meshes of k-points, the list's energies can be several meV off.", "The crystal's relaxation began in space group Fm-3m with 8 atoms in the primitive cell, and didn't keep that symmetry.", "The magnetic order is undecided, since the lowest states are too close to rank with confidence. One of them has a net moment of 1.0 μB per formula unit, and the values are for another. Spins are opposed in half of the Ru–Ru pairs at 5.66 Å and in all at 5.70 Å.", "This is the lowest state found from nine collinear starts. The list's distances and energies, per Ru, are from rougher runs with fewer k-points, on the structure to which parallel spins first relaxed. With the two compared states relaxed and with the full k-points, this state lies 0.2 meV per Ru below parallel spins. The gap depends on the order: in r²SCAN and on the same k-points, another state, with a net moment of 1.0 μB per formula unit, has a gap that is 0.08 eV narrower. The list leaves out the state without moments, which lies at +214. In the list, the state at 0 is a metal.", "Parallel spins gain 244 meV per Ru on leaving the crystal's symmetry, under which the electrons share a degenerate level's orbitals equally. That comes from filling some of those orbitals rather than others, together with the distortion, and mostly from the filling if the atoms hardly move. The comparison of the orders allows for it.", "The list is from before parallel spins gained 244 meV per Ru, so its differences hold much of that gain, and aren't couplings of the spins.", "Without a U, the gap in r²SCAN of a compound with moments on an open d shell can be several times too narrow.", "The ground state leaves out spin–orbit coupling, which is strong on Ru, and can change or remove the moments, and with them the order and any gap."]}}